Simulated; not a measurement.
{"formula": "Ni2SiO4", "space_group": "Fd-3m", "property": "core-level binding energy in X-ray photoemission", "of": {"line": "Si 2p3/2"}, "method": {"name": "r²SCAN+U (U = 2.4 eV on Ni) without the valence electrons' spin–orbit coupling, with a core electron taken out of one atom in a supercell of 112 atoms, and the valence electrons relaxed (ΔSCF)", "program": "dft", "known_error": "We have set no line with a U against a measurement. Without one, r²SCAN's own energies in crystals with a gap were usually too high, by up to 1.3 eV for a 1s line and 3.8 for others."}, "notes": ["The spins were started in the crystal's antiferromagnetic order.", "Counted from the valence band's top, an energy tells as much of that top as of the atom's charge, and a spectrum that is counted from the Fermi level would lie higher.", "The energies are the calculation's own, with no measured line to set their scale. In the supercell, the DFT code's search for a lower state of the electrons was off. Satellites, vibrations and surfaces are left out.", "The remaining notes are on the crystal's structure and ground state.", "The measured crystal that matches it was made under high pressure, and may be only metastable at normal pressure.", "In our tests on oxides of divalent Mn or Ni, the gap in r²SCAN with a U was mostly too narrow, by up to 1.8 eV.", "r²SCAN+U can choose the wrong magnetic order, or give one to a crystal that really has none."], "structure": {"origin_choice": 2, "cell": {"a": 8.057}, "sites": [["Ni", "16c", 0, 0, 0], ["Si", "8b", 0.375, 0.375, 0.375], ["O", "32e", 0.2563, 0.2563, 0.2563]], "relaxed_in": "r²SCAN+U (U = 2.4 eV on Ni)", "starting_structure": "a measured one from the Crystallography Open Database"}, "values": {"binding_energy_from_the_valence_band_top_eV": 101.82, "counted_from": "the valence band's top"}, "ground_state": {"method": "r²SCAN+U", "program": "dft", "energy_above_hull_meV_per_atom": 0, "magnetic_order": "antiferromagnetic"}, "notes_on_the_results": {"notes": ["The same calculation in plain r²SCAN gives 102.21 eV.", "The hole leaves the supercell charged. The DFT code adds 0.49 eV for its periodic images, with the electrons' permittivity of 4.2 that it gives in PBEsol+U."]}, "run_times": {"this_property": ["r²SCAN+U single point (28 atoms, 16 k-points, spin-polarised): 23 s on 4 vCPUs (AMD EPYC).", "PBEsol+U DFPT permittivity and Born charges with their ground state (28 atoms, 36 k-points, 144-point k-mesh for the field's response in a reduced basis, spin-polarised): 2.4 min on 16 vCPUs (AMD EPYC).", "pydefect, image-charge correction: 2 s on 4 vCPUs (Intel Xeon).", "r²SCAN+U ΔSCF core-level binding energy from a ground state and a core-hole run (112 atoms, 4 k-points, spin-polarised): 3.0 min on 16 vCPUs (AMD EPYC).", "r²SCAN single point (28 atoms, 16 k-points, spin-polarised): 19 s on 4 vCPUs (AMD EPYC).", "r²SCAN ΔSCF core-level binding energy from a ground state and a core-hole run (112 atoms, 4 k-points, spin-polarised): 2.2 min on 16 vCPUs (AMD EPYC).", "Together these used 2.1 vCPU-hours."]}}